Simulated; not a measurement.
{"formula": "Cu5Zn8", "space_group": "I-43m", "property": "phonon-limited electrical resistivity", "method": {"name": "Harmonic phonons and their coupling to the electrons by linear response in r²SCAN, without spin–orbit coupling, and then the Boltzmann equation, whose result our own script scales to the converged plasma energy", "program": "dft", "known_error": "In our tests it gave 0.35 to 1.6 times the measured resistivities of 37 compounds, and typically 0.85 times."}, "notes": ["The mesh of phonons stands for a supercell 15 Å wide. The electrons' smearing of 0.4 eV, with which the phonons were calculated, can hide a weak charge-density wave. For the sums over the Fermi surface, the phonons and their coupling were interpolated onto a much denser mesh.", "The wire is a square one along an edge of the cubic cell, whose walls scatter every electron diffusely. Wires in other directions may differ: in our two tests on cubic metals, they gave up to 7% more in NiAl, and about twice as much in ReO₃.", "In our tests on 20 superconductors, λ in r²SCAN was typically 1.5 times the value inferred from experiment."], "caution": "Some of these results are doubtful; see the notes after them.", "structure": {"cell": {"a": 8.737}, "sites": [["Cu", "8c", 0.1723, 0.1723, 0.1723], ["Cu", "12e", 0.356, 0, 0], ["Zn", "8c", 0.3907, 0.3907, 0.3907], ["Zn", "24g", 0.1867, 0.1867, 0.4654]], "relaxed_in": "r²SCAN", "starting_structure": "a measured one from the Crystallography Open Database"}, "values": {"resistivity_300K_microohm_cm": 6.6, "resistivity_rise_300K_percent_per_K": 0.35, "resistivity_77K_microohm_cm": 1.2, "resistivity_of_8nm_wire_along_best_of_three_axes_300K_microohm_cm": 32, "current_weighted_mean_free_path_300K_nm": 25, "drude_lifetime_300K_fs": 20, "electronic_thermal_conductivity_by_wiedemann_franz_300K_W_per_m_K": 110, "plasma_energy_eV": 6.1, "root_mean_square_fermi_speed_1e6_m_per_s": 1.14, "states_of_both_spins_at_fermi_level_per_eV_per_atom": 0.14, "electron_phonon_coupling_lambda": 0.2, "transport_electron_phonon_coupling": 0.21, "phonon_energy_below_which_half_of_the_transport_coupling_lies_meV": 12, "phonon_energy_below_which_half_of_the_resistivity_at_77K_lies_meV": 11}, "measured": ["Measured: resistivity 10.7 μΩ cm (298 K)."], "ground_state": {"method": "r²SCAN", "program": "dft", "energy_above_hull_meV_per_atom": 0, "magnetic_order": "none"}, "notes_on_the_results": {"notes": ["The density of states is averaged over much less than 0.1 eV, and a mean over that range differs from it.", "In μΩ cm, the resistivity is 1207 times the transport coupling, λ_tr, over the square of the plasma energy in eV, times 0.97 for how fully 300 K excites the phonons, and times 0.99 for the rest: the current favours the states that scatter least, and the bands change within kT of the Fermi level. The rise with temperature and the value at 77 K are by Ziman's formula, which at 77 K lay 10 to 80% above the full Boltzmann equation in our tests.", "The mean free path isn't scaled to the converged plasma energy, and its convergence with the mesh for the Fermi surface wasn't checked. With an eighth of the points on the mesh for the Fermi surface, the resistivity comes out 2% lower, and the wire's differs by under 1%. The full mesh's density of states is within 3% of the converged one. The phonons' own mesh wasn't refined."]}, "run_times": {"this_property": ["r²SCAN single point (26 atoms, 3×3×3 k-mesh): 13 s on 4 vCPUs (AMD EPYC).", "r²SCAN single point (26 atoms, 7×7×7 k-mesh): 14 s on 16 vCPUs (AMD EPYC).", "r²SCAN relaxation (26 atoms, 5×5×5 k-mesh, 2 steps): 13 s on 16 vCPUs (AMD EPYC).", "r²SCAN DFPT electron–phonon coupling with its ground state, Boltzmann resistivity and Eliashberg equations (26 atoms, 4×4×4 k-mesh, 2×2×2 q-mesh, 12×12×12 fine k- and q-mesh): 47 min on 60 vCPUs (Intel Xeon).", "Together these used 47 vCPU-hours."]}}